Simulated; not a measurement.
{"formula": "TlHgIrCl6", "space_group": "P312", "property": "refractive index and optical absorption", "method": {"name": "r²SCAN with spin–orbit coupling, by independent particles, with the shift that would give HSE06's gap without the coupling, and without excitons, local fields or phonons", "program": "dft", "known_error": "In our tests it missed 15 measured gaps of compounds of Tl, Pb or Bi by 0.4 eV on average, mostly too low, and eight refractive indices were 4% too high."}, "notes": ["Each transition is smeared by 0.1 eV, which limits how well an onset is placed.", "If this gap lies between the filled and the empty d levels of Ir, excitations within that shell can absorb light far below it.", "In our tests on five halides of Tl or Pb, HSE06's gap with the coupling was 0.4 to 1.0 eV narrower than the measured one.", "The remaining notes are on the crystal's structure and ground state.", "In our tests on compounds of Rh, Ir, Pd, Pt or Au with oxygen or a halogen, the gap in r²SCAN+rVV10 was typically 30 to 50% narrower than HSE06's, which may itself be too wide.", "With spin–orbit coupling a gap in r²SCAN+rVV10 is usually too narrow, so it needn't be nearer the real one than the gap without."], "caution": "Some of these results are doubtful; see the notes after them.", "values": {"refractive_index_at_long_wavelengths": 2.04, "electronic_permittivity": 4.18, "refractive_index_at_589_nm": 2.14, "refractive_index_at_589_nm_by_polarisation": {"across c": 2.17, "along c": 2.08}, "birefringence_at_long_wavelengths": 0.068, "birefringence_at_589_nm": 0.094, "abbe_number": null, "onset_of_direct_absorption_at_1_per_μm_eV": 2.99, "onset_above_band_gap_eV": 0.5, "onset_of_direct_absorption_at_10_per_μm_eV": 3.52, "direct_absorption_at_589_nm_per_μm": 0, "efficiency_of_an_ideal_solar_cell_0.5_μm_thick_by_direct_absorption_percent": 4.2}, "structure": {"cell": {"a": 6.632, "c": 6.64}, "sites": [["Tl", "1a", 0, 0, 0], ["Hg", "1d", "1/3", "2/3", 0.5], ["Ir", "1f", "2/3", "1/3", 0.5], ["Cl", "6l", 0.3846, 0.0401, 0.7046]], "relaxed_in": "r²SCAN+rVV10", "starting_structure": "a calculated one from the Alexandria database"}, "ground_state": {"method": "r²SCAN+rVV10", "program": "dft", "energy_above_hull_meV_per_atom": 34, "magnetic_order": "none"}, "notes_on_the_results": {"notes": ["Every transition is moved up by 1.04 eV, which without the coupling would make the least direct gap 3.17 eV, as in HSE06. The coupling narrows r²SCAN's least direct gap by 0.36 eV, to 1.76 eV, which the shift makes 2.80 eV. It narrows r²SCAN's band gap by 0.35 eV, and the same change turns the 2.85 eV in HSE06 into 2.50 eV.", "Some polarisation reaches 1 per μm at 2.97 eV, and at 3.07 eV all of them do, a spread of 0.11 eV. By axis, it is first reached at 2.97 eV across c and 3.07 eV along c.", "Up to 10 eV, the mean ε₂, smoothed by 0.1 eV, has peaks of 2.2 at 3.7 eV, 5.7 at 5.9 eV and 5.2 at 7.4 eV.", "The mean index rises by 0.0899 from 656 to 486 nm, for an Abbe number of 12.7, which doesn't count, since with phonons the crystal would absorb some of that light across its indirect gap.", "Sunlight (AM1.5G) offers 6.2 mA/cm² above the band gap of 2.50 eV, of which a film 500 nm thick on a mirror, with no reflection at its front, absorbs 2.1 by direct transitions. With only the radiative loss of a perfect absorber with that gap, a film's efficiency would be 4.2%. With so indirect a gap a real film also absorbs with a phonon's help, as silicon does, and could be far more efficient.", "Without the coupling, by the same functional and shift, absorption would reach 1 per μm at 3.26 eV, which is 0.41 eV above its band gap of 2.85 eV; the spread between polarisations would be 0.10 eV; the index at 589 nm would be 2.12; the Abbe number would be 14.3; a film's efficiency would be 2.2%."]}, "run_times": {"this_property": ["r²SCAN single point, 2 runs (9 atoms): 5 s (4×4×4 k-mesh) and 8 s (192 k-points) on 4 vCPUs (AMD EPYC).", "r²SCAN single point with band energies, 3 runs (9 atoms, 4×4×4 k-mesh): from 16 s (bands at 36 k-points) to 25 s (bands at 64 k-points) on 4 vCPUs (Intel Xeon), summing to 63 s.", "HSE06 single point with band energies (9 atoms, 4×4×4 k-mesh, bands at 4 k-points): 17 s on 16 vCPUs (AMD EPYC).", "r²SCAN+SOC single point with band energies (9 atoms, 4×4×4 k-mesh, with a search for the band edges over many further k-points): 7 s on 16 vCPUs (Intel Xeon).", "r²SCAN+SOC single point with independent-particle optics (9 atoms, 81 k-points, 5,184-point k-mesh for the optics, 194 bands): 4.5 min on 16 vCPUs (AMD EPYC).", "r²SCAN single point with independent-particle optics (9 atoms, 81 k-points, 5,184-point k-mesh for the optics, 97 bands): 91 s on 16 vCPUs (Intel Xeon).", "r²SCAN single point with independent-particle optics (9 atoms, 81 k-points, 97 bands, k·p interpolation between the k-points): 41 s on 4 vCPUs (Intel Xeon).", "Together these used 1.8 vCPU-hours."]}}